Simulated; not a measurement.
{"formula": "Ca3Ni2Zn2As4", "space_group": "P-3m1", "property": "plasma frequency and Fermi velocity", "method": {"name": "r²SCAN", "program": "The DFT code and BoltzTraP2 26.3.1", "known_error": "In our tests on 28 metals, its plasma frequencies missed the measured ones by 13% in the median and were mostly too high, most of all in the magnets Fe and FeSn, at 1.7 and 2.6 times the measured."}, "notes": ["BoltzTraP2 interpolated the bands from 850 irreducible k-points. The sums over the Fermi surface are at 300 K, without spin–orbit coupling. The plasma frequency is Drude's, unscreened. All electrons are taken to have one mean free path λ, which isn't calculated. Correlations that make electrons heavier are left out.", "These are the figures of the magnetic order that is given, and can change much with that order."], "caution": "The crystal's structure or ground state is in some doubt; see the notes after the results.", "structure": {"cell": {"a": 4.053, "c": 15.365}, "sites": [["Ca", "1a", 0, 0, 0], ["Ca", "2c", 0, 0, 0.2691], ["Ni", "2d", "1/3", "2/3", 0.1351], ["Zn", "2d", "1/3", "2/3", 0.5588], ["As", "2d", "1/3", "2/3", 0.3893], ["As", "2d", "1/3", "2/3", 0.8649]], "relaxed_in": "r²SCAN", "starting_structure": "a calculated one from the Alexandria database"}, "values": {"plasma_frequency_eV": 3.14, "rms_fermi_velocity_1e5_m_per_s": 4.64, "resistivity_times_mean_free_path_1e-16_ohm_m2": 26.9, "lowest_plasma_frequency_eV": 0.32, "highest_plasma_frequency_eV": 3.84, "resistivity_times_mean_free_path_along_best_axis_1e-16_ohm_m2": 18.0, "resistivity_times_mean_free_path_along_worst_axis_1e-16_ohm_m2": null, "spin_polarisation_of_current_percent": -12}, "ground_state": {"method": "r²SCAN", "program": "dft", "energy_above_hull_meV_per_atom": 45, "magnetic_order": "ferromagnetic", "kind_of_order_is_decided_in_this_method": false}, "notes_on_the_results": {"notes": ["The plasma frequency is 3.84 eV in the ab plane and 0.32 along c, with a root mean square of 3.14.", "The resistivity times λ is 18.0 × 10⁻¹⁶ Ω m² in the ab plane and 1400 along c, with a harmonic mean of 26.9. A product of over 999 isn't given as a value, since it is only rough, and the k-mesh's noise can make it far too low.", "The mean plasma frequency is 2.09 eV for the majority spin and 2.35 eV for the minority spin, which add in squares. In these sums the two spins have 0.08 and 0.26 states per eV and atom, with root-mean-square velocities of 6.27 and 3.98 × 10⁵ m/s. With one relaxation time, the current's spin polarisation is 12%, in favour of the minority spin.", "The remaining notes are on the crystal's structure and ground state.", "The magnetic order is undecided, since the lowest states are too close to rank with confidence. DFT often gives a metal weak moments that the real one lacks, so this one's may not be real."]}, "run_times": {"this_property": ["r²SCAN single point with band energies, 7 runs (11 atoms, 576 k-points, spin-polarised): from 15 s (bands at 49 k-points) to 60 s (bands at 850 k-points) on 16 vCPUs, summing to 4.8 min.", "BoltzTraP2, band interpolation and Boltzmann transport, 4 runs (11 atoms, 13 bands): from 5 s (49 irreducible k-points) to 10 s (850 irreducible k-points) on 4 vCPUs (AMD EPYC), summing to 30 s.", "Together these used 79 vCPU-minutes."]}}